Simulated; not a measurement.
{"formula": "Ba3LaNb2O9", "space_group": "P-3m1", "property": "a calculation that gave no result", "of": {"calculation": "magnetocrystalline anisotropy", "settings": {"functional": "r2SCAN", "self-consistent": false}}, "method": {"name": "magnetocrystalline anisotropy, for the crystal as relaxed in r²SCAN", "program": "dft"}, "notes": ["The remaining notes are on the crystal's structure and ground state.", "Without a U, r²SCAN can turn an insulating oxide or halide with moments into a metal.", "r²SCAN can give a metal moments that are too large, or that the real one lacks, and can choose the wrong order."], "caution": "The crystal's structure or ground state is in some doubt; see the notes after the results.", "structure": {"cell": {"a": 5.983, "c": 7.55}, "sites": [["Ba", "1a", 0, 0, 0], ["Ba", "2d", "1/3", "2/3", 0.3076], ["La", "1b", 0, 0, 0.5], ["Nb", "2d", "1/3", "2/3", 0.8409], ["O", "3e", 0.5, 0, 0], ["O", "6i", 0.1772, 0.8228, 0.6954]], "relaxed_in": "r²SCAN", "starting_structure": "a calculated one from the Alexandria database"}, "ground_state": {"method": "r²SCAN", "program": "dft", "energy_above_hull_meV_per_atom": 34, "magnetic_order": "ferromagnetic", "kind_of_order_is_decided_in_this_method": false}, "notes_on_the_results": {"notes": ["The anisotropy is not settled, since the spins' response to spin–orbit coupling could not be solved.", "The remaining notes are on the crystal's structure and ground state.", "The magnetic order is undecided, since the lowest states are too close to rank with confidence.", "The ground state's Fermi level lies about 0.4 eV above a gap of about 3.2 eV, with 1 electron between them for every 15 atoms."]}, "run_times": {"this_calculation": ["r²SCAN single point with force-theorem magnetic anisotropy, stopped by an error (15 atoms, 240 k-points, spin-polarised): 33 s on 16 vCPUs (AMD EPYC)."]}}